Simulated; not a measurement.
{"series": "Binding of F⁻, to give Mn(II) with n × fluoride, at a net charge of +2 − n", "what_changes": "the number of ligands, n", "about": "These values are gathered from the members' own records, and the series may have further members that aren't given here. A pair of members is compared in the methods that have both. The methods disagree on it if two put it in opposite orders, each by more than any stated margin, and it's otherwise too close to tell if one is within that margin. Signs are counted likewise. A percentage is null where the mean size is within the margin. Agreement between methods doesn't show that they're right.", "quantities": [{"quantity": "log₁₀ K of binding, with 12 outer waters", "methods_and_checks": ["Single points in def2-TZVPD and SMD water, with any CCSD(T) in a local approximation (DLPNO) and near its basis limit, on B3LYP-D4's structures and vibrations of the lowest forms that a learned potential proposed, at 25 °C. Any CCSD(T) has ωB97M-V's outer waters. All methods share their arrangements, which scatter by about 6 kJ/mol a solute, so small differences between members may be chance. Against 553 binding constants that were measured, or follow from measured constants, ωB97M-V's values with 12 outer waters were 2.5 powers of ten off on average (50% of their mean size), with a mean error of +1.8. The other methods' average misses were: PBE0-D3(BJ) 3.3, r²SCAN-D4 2.9, CCSD(T) 2.5 (on 131). Between like-charged cases that differ only in the ion or the ligand, the 2741 changes were off by 67% of their measured mean size, and 92% of the 1754 of a power of ten or more had the right sign. Within one oxidation state, the 2708 changes were off by 67% of their measured mean size, and 92% of the 1736 of a power of ten or more had the right sign. The check of ωB97M-V, whose marks were 2 powers of ten, 50% and 85%, was missed."], "members": [{"member": "n = 1", "note": "[Mn(H₂O)₆]²⁺ + F⁻ ⇌ [MnF(H₂O)₅]⁺ + H₂O.", "ωB97M-V": 2.0, "PBE0-D3(BJ)": 1.8, "r²SCAN-D4": 2.2}, {"member": "n = 2", "note": "[MnF(H₂O)₅]⁺ + F⁻ ⇌ [MnF₂(H₂O)₄] + H₂O.", "ωB97M-V": 0.6, "PBE0-D3(BJ)": 0.7, "r²SCAN-D4": 1.1}, {"member": "n = 3", "note": "[MnF₂(H₂O)₄] + F⁻ ⇌ [MnF₃(H₂O)₃]⁻ + H₂O.", "ωB97M-V": -3.3, "PBE0-D3(BJ)": -3.7, "r²SCAN-D4": -3.4}, {"member": "n = 4", "note": "[MnF₃(H₂O)₃]⁻ + F⁻ ⇌ [MnF₄(H₂O)₂]²⁻ + H₂O.", "ωB97M-V": -0.5, "PBE0-D3(BJ)": -1.9, "r²SCAN-D4": -1.8}], "agreement": {"margin": 0.5, "all methods": {"on_each_member's_sign": {"agree": 3, "disagree": 0, "too_close_to_tell": 1}, "on_each_pair's_order": {"agree": 6, "disagree": 0}}, "PBE0-D3(BJ) against ωB97M-V": {"on_each_member's_sign": {"agree": 3, "disagree": 0, "too_close_to_tell": 1}, "on_each_pair's_order": {"agree": 6, "disagree": 0}, "mean_difference": -0.475, "mean_absolute_difference_as_percent_of_the_mean_size": 32.8, "mean_absolute_difference_in_changes_between_members_as_percent_of_their_mean_size": 27.6}, "r²SCAN-D4 against ωB97M-V": {"on_each_member's_sign": {"agree": 3, "disagree": 0, "too_close_to_tell": 1}, "on_each_pair's_order": {"agree": 6, "disagree": 0}, "mean_difference": -0.175, "mean_absolute_difference_as_percent_of_the_mean_size": 32.8, "mean_absolute_difference_in_changes_between_members_as_percent_of_their_mean_size": 33.5}}}, {"quantity": "log₁₀ K of binding, with no outer waters", "methods_and_checks": ["Single points in def2-TZVPD and SMD water, with any CCSD(T) in a local approximation (DLPNO) and near its basis limit, on B3LYP-D4's structures and vibrations of the lowest forms that a learned potential proposed, at 25 °C. Each species' form was chosen by ωB97M-V, allowing for outer waters, and so needn't be its lowest without them, or in another method. Against 553 binding constants that were measured, or follow from measured constants, ωB97M-V's values with no outer waters were 9.3 powers of ten off on average (185% of their mean size), with a mean error of +9.3. The other methods' average misses were: PBE0-D3(BJ) 10.0, r²SCAN-D4 10.1, LC-ωPBE-D3(BJ) 10.4, CCSD(T) 9.1 (on 188). Between like-charged cases that differ only in the ion or the ligand, the 2741 changes were off by 121% of their measured mean size, and 93% of the 1754 of a power of ten or more had the right sign. Within one oxidation state, the 2708 changes were off by 120% of their measured mean size, and 93% of the 1736 of a power of ten or more had the right sign. The check of ωB97M-V, whose marks were 2 powers of ten, 50% and 85%, was missed."], "members": [{"member": "n = 1", "note": "[Mn(H₂O)₆]²⁺ + F⁻ ⇌ [MnF(H₂O)₅]⁺ + H₂O.", "ωB97M-V": 14.3, "PBE0-D3(BJ)": 14.2, "r²SCAN-D4": 15.5, "LC-ωPBE-D3(BJ)": 13.6}, {"member": "n = 2", "note": "[MnF(H₂O)₅]⁺ + F⁻ ⇌ [MnF₂(H₂O)₄] + H₂O.", "ωB97M-V": 10.6, "PBE0-D3(BJ)": 10.5, "r²SCAN-D4": 11.8, "LC-ωPBE-D3(BJ)": 9.9}, {"member": "n = 3", "note": "[MnF₂(H₂O)₄] + F⁻ ⇌ [MnF₃(H₂O)₃]⁻ + H₂O.", "ωB97M-V": 8.4, "PBE0-D3(BJ)": 8.7, "r²SCAN-D4": 10.0, "LC-ωPBE-D3(BJ)": 7.7}, {"member": "n = 4", "note": "[MnF₃(H₂O)₃]⁻ + F⁻ ⇌ [MnF₄]²⁻ + 3 H₂O.", "ωB97M-V": 12.0, "PBE0-D3(BJ)": 12.9, "r²SCAN-D4": 11.7, "LC-ωPBE-D3(BJ)": 13.5}], "agreement": {"margin": 0.5, "all methods": {"on_each_member's_sign": {"agree": 4, "disagree": 0}, "on_each_pair's_order": {"agree": 4, "disagree": 0, "too_close_to_tell": 2}}, "PBE0-D3(BJ) against ωB97M-V": {"on_each_member's_sign": {"agree": 4, "disagree": 0}, "on_each_pair's_order": {"agree": 6, "disagree": 0}, "mean_difference": 0.25, "mean_absolute_difference_as_percent_of_the_mean_size": 3.1, "mean_absolute_difference_in_changes_between_members_as_percent_of_their_mean_size": 17.8}, "r²SCAN-D4 against ωB97M-V": {"on_each_member's_sign": {"agree": 4, "disagree": 0}, "on_each_pair's_order": {"agree": 5, "disagree": 0, "too_close_to_tell": 1}, "mean_difference": 0.925, "mean_absolute_difference_as_percent_of_the_mean_size": 9.5, "mean_absolute_difference_in_changes_between_members_as_percent_of_their_mean_size": 29.8}, "LC-ωPBE-D3(BJ) against ωB97M-V": {"on_each_member's_sign": {"agree": 4, "disagree": 0}, "on_each_pair's_order": {"agree": 5, "disagree": 0, "too_close_to_tell": 1}, "mean_difference": -0.15, "mean_absolute_difference_as_percent_of_the_mean_size": 7.9, "mean_absolute_difference_in_changes_between_members_as_percent_of_their_mean_size": 34.6}}}, {"quantity": "the product's shortest bond from the centre to that ligand, in Å", "methods_and_checks": ["B3LYP-D4 in C-PCM water, with no outer waters. Each species' form was chosen by ωB97M-V, allowing for outer waters, and so needn't be its lowest without them, or in another method."], "members": [{"member": "n = 1", "note": "In [MnF(H₂O)₅]⁺.", "B3LYP-D4": 1.987}, {"member": "n = 2", "note": "In [MnF₂(H₂O)₄].", "B3LYP-D4": 2.009}, {"member": "n = 3", "note": "In [MnF₃(H₂O)₃]⁻.", "B3LYP-D4": 2.044}, {"member": "n = 4", "note": "In [MnF₄]²⁻.", "B3LYP-D4": 2.011}]}]}